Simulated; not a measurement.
{"formula": "KLi2As", "space_group": "Pmmn", "property": "large polarons", "method": {"name": "r²SCAN, by Fröhlich's model and Feynman's solution of it, from the band masses, the Born charges and the vibrations at Γ", "program": "dft", "known_error": "In our tests on six simple semiconductors and halides, the electrons' coupling lay within 20% of the value that follows from measurements in five (listed by Devreese, arXiv:cond-mat/0004497) and was half of it in CuCl (whose measured phonon we took from memory), and holes, edges of d or f bands and compounds of Pb, Bi or Po weren't tested."}, "notes": ["Spin–orbit coupling is left out. Where an edge is made of the levels of As, other than s levels, it can change that carrier's mass severalfold, and the other values change with the mass.", "Masses are in electron masses, at the polar phonons' energy from each band edge, and α is the Fröhlich coupling. The model leaves out short-range forces, which can trap a carrier whatever its α.", "The remaining notes are on the crystal's structure and ground state.", "The gap in r²SCAN is typically 20 to 30% too narrow, by our tests."], "caution": "Some of these results are doubtful; see the notes after them.", "values": {"electron_frohlich_coupling": 1.19, "electron_polaron_binding_meV": 27, "electron_polaron_mass_m_e": 0.33, "hole_frohlich_coupling": 2.01, "hole_polaron_binding_meV": 45, "hole_polaron_mass_m_e": 0.93, "mean_longitudinal_polar_phonon_meV": 22}, "structure": {"origin_choice": 2, "cell": {"a": 4.444, "b": 6.676, "c": 6.271}, "sites": [["K", "2a", 0.25, 0.25, 0.0989], ["Li", "4e", 0.25, 0.0546, 0.596], ["As", "2b", 0.25, 0.75, 0.3385]], "relaxed_in": "r²SCAN", "starting_structure": "a calculated one from the Materials Project"}, "ground_state": {"method": "r²SCAN", "program": "dft", "energy_above_hull_meV_per_atom": 0, "magnetic_order": "none"}, "notes_on_the_results": {"notes": ["ε∞ is 5.41 and ε₀ is 10.4, and 1/ε∞ − 1/ε₀, as a mean over directions, is 0.0887. The longitudinal polar modes that screen most lie between 12 and 45 meV. One mean stands for them only roughly.", "Electrons, at Γ: the conductivity mass is 0.27, and α uses ⟨√m⟩² = 0.27. Summed over the polar modes, α is 1.19, and with a mean phonon of 22 meV the length √(ħ/2mω) is 25.1 Å. The polaron is bound by 26.9 meV, and its mass is 0.33.", "Holes, at Γ: the conductivity mass is 0.49, and α uses ⟨√m⟩² = 0.74. Summed over the polar modes, α is 2.01, and with a mean phonon of 22 meV the length √(ħ/2mω) is 15.3 Å. The polaron is bound by 44.9 meV, and its mass is 0.93. With the band's anisotropy, the coupling is taken to add to the polaron's mass as α = 3.06 would in a round band. By direction and band, the masses run from about 0.19 to 6.5 or more, so one mass stands for them only roughly. At 0.50 Å⁻¹ from this edge the band is still within 0.05 eV of it, where even the heaviest fitted mass would put it 0.15 eV away. So the band is flatter along that way than the model takes it to be, or has another valley there, and these carriers' values are rough.", "With so narrow a calculated gap, ε∞ and a light band's mass can be far off, and the polarons' values with them."]}, "run_times": {"this_property": ["r²SCAN DFPT Γ-point phonons, permittivity and Born charges with their ground state (8 atoms, 128 k-points, further k-points of its own for the field's response): 3.0 min on 4 vCPUs (Intel Xeon Platinum 8124M).", "r²SCAN single point with band energies (8 atoms, 48 k-points, bands at 56 k-points): 10 s on 4 vCPUs (AMD EPYC).", "Together these used 13 vCPU-minutes."]}}